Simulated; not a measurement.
{"formula": "BiMnO3", "space_group": "C2/c", "property": "the optical frequencies, with the atoms that move in each", "method": {"name": "lattice dynamics at Γ, starting from the crystal as relaxed in r²SCAN+D4", "program": "our DFT code", "run_in": "r²SCAN+D4", "as_run": ["Our DFT code calculated the vibrations at Γ from displacements in r²SCAN+D4, for the relaxed crystal, in its magnetic order."], "in_general": "The harmonic frequencies at the zone centre of the primitive cell are calculated in the ground state's own method and magnetic order, for a metal or an insulator. They leave out the longitudinal shift, anharmonicity and the rest of the zone, so they can't show that a crystal is stable. Against 15 or more crystals' measurements, r²SCAN's and HSE06's highest frequency was typically 2 or 3% off, more if soft. Our DFT code gives the force constants, or VASP the forces on displaced atoms, from which our own scripts take them. The scripts impose the crystal's symmetry and the acoustic sum rule, and find the modes.", "caveats": ["The ground state's runs didn't search the filling of the open d or f shell, so a state of lower energy, perhaps with a gap, may have been missed."]}, "notes": ["Our DFT code calculated the vibrations at Γ from displacements in r²SCAN+D4, for the relaxed crystal, in its magnetic order."], "values": {"lowest_optical_vibration_at_Γ_in_cm⁻¹": 57, "highest_vibration_at_Γ_without_the_longitudinal_shift_in_cm⁻¹": 555}, "structure": {"cell": {"a": 9.557, "b": 5.509, "c": 9.649, "beta": 108.09}, "sites": [["Bi", "8f", 0.1334, 0.2119, 0.6269], ["Mn", "4c", 0.25, 0.25, 0], ["Mn", "4e", 0, 0.2425, 0.25], ["O", "8f", 0.0905, 0.1918, 0.0831], ["O", "8f", 0.1589, 0.4655, 0.381], ["O", "8f", 0.1498, 0.0379, 0.842]], "relaxed_in": "r²SCAN+D4", "starting_structure": "a calculated one from the Materials Project"}, "notes_on_the_results": {"notes": ["Optical vibrations at Γ in cm⁻¹, each with the element that has the largest share of its kinetic energy: 57 (83% Bi), 64 (90% Bi), 65 (78% Bi), 70 (81% Bi), 86 (55% Bi), 88 (51% O), 91 (52% Bi), 95 (88% Bi), 98 (94% Bi), 100 (95% Bi), 106 (96% Bi), 137 (83% O), 142 (39% Bi), 174 (56% O), 184 (57% Mn), 208 (88% O), 217 (45% Mn), 219 (57% Mn), 230 (65% Mn), 245 (73% Mn), 255 (64% O), 260 (73% O), 263 (72% O), 266 (52% O), 270 (73% O), 279 (49% O), 290 (64% Mn), 298 (95% O), 299 (61% O), 315 (95% O), 315 (80% O), 333 (91% O), 341 (97% O), 351 (50% Mn), 351 (97% O), 359 (95% O), 361 (62% O), 375 (50% Mn), 377 (54% O), 384 (85% O), 387 (52% Mn), 392 (99% O), 407 (95% O), 419 (96% O), 429 (79% O), 437 (78% O), 446 (99% O), 451 (98% O), 461 (83% O), 472 (95% O), 496 (100% O), 505 (99% O), 520 (96% O), 531 (92% O), 533 (94% O), 535 (96% O), 555 (84% O).", "Each element's frequency in cm⁻¹, if one of its atoms moved in every primitive cell, all in step, with the other atoms held, as a root mean square over sites and directions: Bi 113, Mn 292 and O 376. The root mean square of all the frequencies at Γ, with the three acoustic ones as zero, is 323 cm⁻¹."]}, "run_times": {"this_calculation": ["Our DFT code, r²SCAN+D4 finite-difference Γ-point phonons with their ground state (20 atoms, 405 k-points, spin-polarised): 42 min on 16 vCPUs (AMD EPYC)."]}}